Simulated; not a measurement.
{"formula": "ReP2H8Br6", "space_group": "Fm-3m", "property": "relaxed structure and formation energy", "method": {"name": "r²SCAN+rVV10", "program": "dft", "known_error": "On molecular and organic crystals with hydrogen in our tests, none with a Hubbard U, it put 14 formation energies 0.1 eV per atom below their measured enthalpies, and made volumes 5% too small, on average. Its competing phases and elements may have used any of our builds. Put on one zero, their energies agreed within 0.13 meV per atom in nine of ten, but about one magnetic run in fifty ended in another state."}, "notes": ["A learned potential took the relaxation's first steps, and DFT finished it. No distortion of lower symmetry was looked for, except any that an order of spins or orbitals brings, so the crystal may be unstable against one.", "The values with spin–orbit coupling rest on a further run, with no atom moved and the spins started along c. All the others leave it out.", "The hull is built from a list of measured and predicted phases of these elements, in the same method. Most of those were relaxed by a learned potential and then loosely by DFT, which in a few left the potential's cell as it was.", "In our tests the cohesive energies of 22 transition metals missed by 0.4 eV per atom on average, and a compound carries its elements' errors in proportion.", "The formation energy leaves out zero-point energy, which matters with so much hydrogen.", "The cohesive energy is relative to free atoms, and not to free molecules.", "Our list of phases has no other structure of this formula, so none was compared.", "Its gap is called direct or indirect in the zone of the magnetic cell, which is twice as large as the crystal's primitive cell and folds its bands.", "Without a U, the gap in r²SCAN+rVV10 of a compound with moments on an open d shell can be several times too narrow.", "With spin–orbit coupling a gap in r²SCAN+rVV10 is usually too narrow, so it needn't be nearer the real one than the gap without.", "The magnetic orders were compared without spin–orbit coupling, which is strong on Re, and can change which is lowest.", "r²SCAN+rVV10 can choose the wrong magnetic order, or give one to a crystal that really has none."], "caution": "Some of these results are doubtful; see the notes after them.", "values": {"formation_energy_eV_per_atom": -0.297, "energy_above_hull_meV_per_atom": 0, "cohesive_energy_eV_per_atom": 2.81, "band_gap_eV": 1.84, "gap_is_direct": false, "least_direct_gap_eV": 1.93, "density_g_per_cm3": 3.83, "volume_Å3_per_atom": 18.74, "magnetic_order": "antiferromagnetic", "kind_of_order_is_decided_in_this_method": true, "net_moment_μB_per_formula_unit": 0.0, "formation_energy_with_spin_orbit_eV_per_atom": -0.292, "band_gap_with_spin_orbit_eV": 1.69, "dimensions_of_bonding": 0, "is_polar": false, "nearest_neighbours_Å": {"P–H": 1.4, "Re–Br": 2.52}, "neighbours": {"Re": "6 Br at 2.52 Å [ReBr₆ octahedron]", "P": "4 H at 1.40 Å", "H": "1 P at 1.40 Å", "Br": "1 Re at 2.52 Å"}, "lowest_mixture_of_other_formulas": [{"formula": "PH4Br", "space_group": "P4/nmm", "share_of_atoms": 0.647, "formation_energy_eV_per_atom": -0.229, "structure_is_from": "the Materials Project"}, {"formula": "ReBr3", "space_group": "R-3m", "share_of_atoms": 0.235, "formation_energy_eV_per_atom": -0.439, "structure_is_by_analogy": true}, {"formula": "HBr", "space_group": "Cmc2_1", "share_of_atoms": 0.078, "formation_energy_eV_per_atom": -0.264, "structure_is_from": "the Materials Project"}, {"formula": "PBr3", "space_group": "Pnma", "share_of_atoms": 0.039, "formation_energy_eV_per_atom": -0.396, "structure_is_from": "the Materials Project"}], "energy_above_that_mixture_meV_per_atom": -9}, "structure": {"cell": {"a": 10.841}, "sites": [["Re", "4a", 0, 0, 0], ["P", "8c", 0.25, 0.25, 0.25], ["H", "32f", 0.3244, 0.3244, 0.3244], ["Br", "24e", 0.2328, 0, 0]], "relaxed_in": "r²SCAN+rVV10", "before_relaxation": {"source": "a calculated one, made by putting other elements into a structure from the Materials Project or the Crystallography Open Database and relaxing it with the learned potential PET-OMat", "space_group": "Fm-3m", "cell": {"a": 11.162}, "sites": [["Re", "4a", 0, 0, 0], ["P", "8c", 0.25, 0.25, 0.25], ["H", "32f", 0.3229, 0.3229, 0.3229], ["Br", "24e", 0.228, 0, 0]]}}, "notes_on_the_results": {"notes": ["The strongest bonds, judged by their lengths, form separate ReBr₆ and PH₄ groups, and the shortest contact between those is H–Br at 2.87 Å. Between atoms other than H it is P–Br at 3.84 Å.", "The formation energy is relative to hcp Re, black P (measured enthalpies usually start from red P or else from white P, which lies higher), H₂ molecules and solid Br₂.", "In its magnetic order, a distortion strains the crystal by up to 0.3%, which is averaged out in the structure that is given."]}, "run_times": {"relaxation_and_ground_state": ["r²SCAN+rVV10 single point, 4 runs (17 atoms): from 7 s (3×3×3 k-mesh, light settings) to 11 s (3×3×3 k-mesh, spin-polarised) on 4 vCPUs (Intel Xeon), summing to 37 s.", "r²SCAN+rVV10 single point, 2 runs (34 atoms, 16 k-points, spin-polarised, light settings): 8 s each on 16 vCPUs (Intel Xeon).", "r²SCAN+rVV10 relaxation, 4 runs (spin-polarised): from 7 s (17 atoms, 5×5×5 k-mesh, 2 steps) to 31 s (34 atoms, 64 k-points, 5 steps) on 16 vCPUs (Intel Xeon), summing to 53 s.", "r²SCAN+rVV10 single point with band energies, 3 runs (34 atoms, spin-polarised): from 13 s (18 k-points, bands at 10 k-points) to 33 s (64 k-points, bands at 13 k-points) on 16 vCPUs (Intel Xeon), summing to 70 s.", "r²SCAN+rVV10+SOC single point with band energies, 2 runs (34 atoms, 18 k-points): 22 s (with a search for the band edges over many further k-points) and 51 s (bands at 10 k-points) on 16 vCPUs (Intel Xeon).", "Together these used 59 vCPU-minutes."]}}